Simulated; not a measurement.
{"formula": "La2Te3", "space_group": "I-42d", "property": "relaxed structure and formation energy", "method": {"name": "r²SCAN+rVV10", "program": "dft", "known_error": "On compounds with a large volume per atom in our tests, it missed measured formation enthalpies by 0.06 eV per atom and volumes by 1.7% on average. Its competing phases and elements may have used any of our builds. Put on one zero, their energies agreed within 0.13 meV per atom in nine of ten, but about one magnetic run in fifty ended in another state."}, "notes": ["A learned potential took the relaxation's first steps, and DFT finished it. No distortion of lower symmetry was looked for, except any that an order of spins or orbitals brings, so the crystal may be unstable against one.", "The values with spin–orbit coupling rest on a further run, with no atom moved. All the others leave it out.", "The hull is built from a list of measured and predicted phases of these elements, in the same method. Most of those were relaxed by a learned potential and then loosely by DFT, which in a few left the potential's cell as it was.", "A label such as La1 counts that element's sites, in the structure's order.", "The formation energy is relative to double hcp La and trigonal Te.", "The relaxed crystal is itself among the listed phases, one from the Materials Project.", "The gap in r²SCAN+rVV10 is typically 20 to 30% too narrow, by our tests.", "With spin–orbit coupling a gap in r²SCAN+rVV10 is usually too narrow, so it needn't be nearer the real one than the gap without."], "caution": "Some of these results are doubtful; see the notes after them.", "values": {"formation_energy_eV_per_atom": -1.874, "energy_above_hull_meV_per_atom": 10, "cohesive_energy_eV_per_atom": 5.07, "band_gap_eV": 1.27, "density_g_per_cm3": 6.5, "volume_Å3_per_atom": 33.74, "magnetic_order": "none", "formation_energy_with_spin_orbit_eV_per_atom": -1.868, "band_gap_with_spin_orbit_eV": 1.16, "dimensions_of_bonding": 3, "is_polar": false, "nearest_neighbours_Å": {"La–Te": 3.22}, "neighbours": {"La1": "8 Te at 3.23 to 3.42 Å", "La2": "8 Te at 3.24 to 3.48 Å", "La3": "8 Te at 3.22 to 3.52 Å", "Te1": "6 La at 3.26 to 3.52 Å", "Te2": "5 La at 3.22 to 3.43 Å", "Te3": "5 La at 3.22 to 3.43 Å"}, "lowest_mixture_of_other_formulas": [{"formula": "La3Te4", "space_group": "I-43d", "share_of_atoms": 0.622, "formation_energy_eV_per_atom": -1.871, "structure_is_from": "the Materials Project"}, {"formula": "La6Te11", "space_group": "C222", "share_of_atoms": 0.378, "formation_energy_eV_per_atom": -1.717, "structure_is_from": "our own calculations"}], "energy_above_that_mixture_meV_per_atom": -61}, "measured": ["Measured on La2Te3 (I-43d): band gap 1.4 eV.", "Measured on La2Te3 (I-43d): cohesive energy 4.76 eV per atom (heats of formation).", "Measured on La2Te3 (Th3P4-defect structure, I-43d): density 6.6 g/cm³.", "Measured on La2Te3 (I-43d): formation enthalpy -724 kJ/mol (298 K).", "Measured on La2Te3 (I-43d): formation enthalpy -187.5 kcal/mol (298 K)."], "structure": {"cell": {"a": 9.643, "c": 29.027}, "sites": [["La", "8c", 0, 0, 0.1672], ["La", "8d", 0.3807, 0.25, 0.125], ["La", "16e", 0.1313, 0.2436, 0.2902], ["Te", "16e", 0.0738, 0.1736, 0.0672], ["Te", "16e", 0.0742, 0.1784, 0.3972], ["Te", "16e", 0.0791, 0.1757, 0.7343]], "relaxed_in": "r²SCAN+rVV10", "before_relaxation": {"source": "a calculated one from the Materials Project", "space_group": "I-42d", "cell": {"a": 9.705, "c": 29.187}, "sites": [["La", "8c", 0, 0, 0.167], ["La", "8d", 0.3807, 0.25, 0.125], ["La", "16e", 0.1321, 0.2434, 0.2899], ["Te", "16e", 0.0725, 0.1747, 0.067], ["Te", "16e", 0.0734, 0.1796, 0.3965], ["Te", "16e", 0.0794, 0.1748, 0.7339]]}}, "notes_on_the_results": {"notes": ["Through its 8 Te, La1 shares faces with 8 La, edges with 2 La, and corners with 8 La. Through its 8 Te, La2 shares faces with 6 La, edges with 4 La, and corners with 8 La. Through its 8 Te, La3 shares faces with 7 La, edges with 4 La, and corners with 6 La.", "The crystal lies 10 meV per atom above another structure of this formula, one built by analogy with a form of Ce₂Te₃, in space group Pnma. That structure has a formation energy of −1.885 eV per atom and 34.2 Å³ per atom, and is listed with 20 atoms in its primitive cell. On its own mesh of k-points, that structure's gap is 0.4 eV in r²SCAN+rVV10 (a full calculation, which looks between those k-points, may find it up to 1 eV narrower, or closed).", "No moments survive from a start with parallel spins.", "Whether the band gap is direct is left open, since the calculated cell is nearly 3 copies of a smaller one, whose bands it folds together.", "Its band edges weren't searched for again with spin–orbit coupling, so its gap with that may be too wide."]}, "run_times": {"relaxation_and_ground_state": ["The learned potential PET-MAD, first guess at the structure, which DFT may not use (40 atoms): 12 s on 4 vCPUs (AMD EPYC).", "r²SCAN+rVV10 single point, 2 runs (40 atoms, 9 k-points): 62 s and 5.1 min (spin-polarised) on 4 vCPUs (Intel Xeon).", "r²SCAN+rVV10 single point (40 atoms, 32 k-points): 29 s on 16 vCPUs (AMD EPYC).", "r²SCAN+rVV10 relaxation (40 atoms, 9 k-points, 5 steps): 29 s on 16 vCPUs (Intel Xeon).", "r²SCAN+rVV10 single point with band energies (40 atoms, 9 k-points, bands at 17 k-points): 50 s on 16 vCPUs (Intel Xeon).", "r²SCAN+rVV10 single point with band energies (40 atoms, 9 k-points, bands at 6 k-points): 86 s on 4 vCPUs (Intel Xeon 6975P-C).", "r²SCAN+rVV10+SOC single point with band energies (40 atoms, 9 k-points, bands at 8 k-points): 3.2 min on 16 vCPUs (AMD EPYC).", "Together these used 1.9 vCPU-hours."]}}